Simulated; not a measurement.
{"property": "core-level binding energies and their shifts (XPS)", "surface": "Mo(110), with half a layer of O in threefold hollows (2×1)", "species": "MoOCl4 (tetrachlorooxomolybdenum), adsorbed whole. Its O is bonded to 3 Mo of the surface; 1 of its Cl is bonded to 2 Mo of the surface; its Mo is bonded to 1 O of the surface.", "structure_from": "r²SCAN+rVV10 in our DFT code relaxed it, after a search with a learned potential. It's the lowest structure found in which the adsorbate stays whole, but the search also met a lower product of a reaction. In that functional it lies at -3.41 eV from the clean slab and the free adsorbate.", "series": ["Core levels after adsorption of compounds of Mo on Mo(110), with half a layer of O in threefold hollows (2×1), changing the ligands", "Core levels after adsorption of MoOCl4 on metals with adsorbed O, changing the metal, with its usual cover of O", "Core levels after adsorption of MoOCl4 on the metals, nitrides and oxides that meet in selective deposition, changing the surface"], "slab": "The slab was cut from the bulk crystal, with 4 atomic layers. The lowest 2 are held at the bulk's places. Here its cell has 65 Mo, 9 O and 4 Cl in all, on 1.12 nm², which makes 0.89 of the added species per nm². The pattern of O is borrowed from W(110).", "definition": "A binding energy is the energy that takes one electron out of that atom's core shell, with the other electrons relaxed and the nuclei held, as in the main line of an X-ray photoelectron spectrum (XPS). It counts from the Fermi level. For a shift from a gas, the clean face's work function is added. A shift is this line less the other, so that a positive one is a higher binding energy. Its initial-state part is the change in the depth of the shell's Kohn–Sham level without a hole, and its final-state part is the rest, which is negative where the hole is better screened. Satellites, multiplets and vibrations are left out.", "method": "Plane-wave PAW DFT in VASP 6.6.1, in r²SCAN, RPBE and PBEsol, all on that one structure, with a cutoff of 450 eV, real-space projectors, Gaussian smearing of 0.15 eV, a Γ-centred 3×3 mesh, and the Coulomb kernel cut off across the vacuum. The PAW files are Mo_sv, O and Cl_GW. Each energy is the difference of two self-consistent total energies, with and without the hole (ΔSCF). The hole is spherical and has no spin, and the rest of the core is frozen. The runs are spin-polarised, with a free moment. The electron goes to the Fermi level. Our own classical correction, for a charge and its mirror image with the calculated dipole, takes out the repulsion of the hole's periodic images. Charges are Bader's, from critic2, and count the hole's own. They're only a rough guide to a shift, since a hole makes its atom's basin swell, and the border between two atoms of one element moves easily. So a species' gain of Bader electrons overstates what the hole draws from the slab, most of all where its atom is bonded to the surface. A bond here is a distance within about 0.4 Å of the sum of two covalent radii.", "scale": "The calculation gives only differences, so each functional is made to match one measured line of each element, which no shift depends on: Mo 3d5/2 at 227.9 eV from the Fermi level in molybdenum (as given by the X-Ray Data Booklet); Cl 2p3/2 at 207.39 eV in HCl gas (as given by Beach, 1985); O 1s at 539.9 eV in H2O gas (as given by Ozaki et al., 2016).", "known_errors": "Our lab check was on faces of metals, clean and with atoms or small molecules. r²SCAN missed 19 measured shifts of the substrate's own top atoms by 0.07 eV on average, or 20% of their mean size (RPBE by 0.06 eV and PBEsol by 0.06 eV), and by 0.1 at most, and had the right sign in 15 of the 15 of 0.2 eV or more. It missed 34 binding energies by 0.20 eV on average, or 0.05% (RPBE by 0.26 eV and PBEsol by 0.27 eV), and by 0.7 at most. In a change of those from one species or surface to another it missed by 0.29 eV, or 23% of the changes' mean size. That met our own marks. It had no case like this one, with such a species on this sort of substrate, so these values' errors may be larger. A transition metal's own line in a compound is less sure: r²SCAN missed 6 measured shifts of Ti, Cr, Fe and Co between gases by 0.45 eV on average, or 18% (HSE06 by 0.30 eV). On the molecules by which we chose the PAW files, r²SCAN's shifts differed on average from those of all-electron PySCF, whose whole core relaxes, by 0.17 eV for Mo (3%; 4 molecules; 0.04 eV in the final-state part alone), 0.09 eV for Cl (3%; 7 molecules; 0.03 eV in the final-state part alone) and 0.03 eV for O (2%; 8 molecules; 0.05 eV in the final-state part alone). In tests on Al, Cu or Ru, a line moved by 0.02 eV on average and 0.07 at most with the holes twice as far apart, at the same coverage (6 holes, in PBEsol); by 0.01 eV on average and 0.02 at most with a finer k-mesh (6 holes, in PBEsol); by 0.04 eV on average and 0.14 at most with a cutoff of 600 eV and exact projectors (6 holes, in r²SCAN). At the top of a tall species the holes' distance moved one by 0.11 eV. No thicker slab of a metal was tested. No shift of a surface species from a free molecule was checked against measurements, and such a one also has the error of the face's vacuum level. The lines are for this coverage, and include the field of the species in the other cells. In three PBEsol tests outside metals, a quarter of the coverage moved a line by 0.14 to 0.37 eV, or 14 to 27% of the species' change to the vacuum level. A line also depends on its structure: bonds 0.02 Å shorter moved one molecule's Hf 4f by 0.22 eV.", "doubts_on_the_structure": ["It counts as whole, but has 1 Mo–O and 1 Mo–Cl bonds stretched by over 18%, and so has gone part of the way to a reaction."], "not_calculated": "The lines of 1 further sort of atom in or beside the species.", "substrate": {"about": "Its own lines are of a hole in a supercell of 64 atoms of the bulk crystal, at the slab's calculated lattice. The scales' crystals have lattices of their own, so even a pure metal's line can differ a little from the one that sets its scale.", "binding_energy_eV": {"Mo 3d5/2": {"r²SCAN": 227.9, "RPBE": 227.9, "PBEsol": 227.9}}, "clean_face's_work_function_eV": {"r²SCAN": 5.09, "RPBE": 4.9, "PBEsol": 5.16}, "work_function_with_the_species_in_r²SCAN_eV": 5.94}, "lines": [{"line": "Mo 3d5/2", "atom": "Mo1", "which_is": "Mo in MoOCl4, bonded to O and 4 Cl, and to O of the surface", "atoms_like_it_with_itself": 1, "bond_lengths_ang": {"O": [2.06], "Cl": [2.26, 2.26, 2.26, 2.76], "surface O": [2.31]}, "height_over_the_clean_face's_outermost_heavy_atom_ang": 1.9, "doubt": "The atom has a moment, so its measured line is split by the hole's spin, and this is only about the mean of those parts.", "binding_energy_eV": {"r²SCAN": 228.76, "RPBE": 228.79, "PBEsol": 228.82}, "shifts": [{"from": "the substrate's own line", "eV": {"r²SCAN": 0.87, "RPBE": 0.9, "PBEsol": 0.92}, "initial-state_part_in_r²SCAN_eV": 1.11, "final-state_part_in_r²SCAN_eV": -0.24}, {"from": "free MoOCl4's Mo bonded to O and 4 Cl", "eV": {"r²SCAN": -6.22, "RPBE": -5.86, "PBEsol": -5.56}, "initial-state_part_in_r²SCAN_eV": -2.77, "final-state_part_in_r²SCAN_eV": -3.45}], "in_r²SCAN": {"bader_charge_without_and_with_the_hole_e": [1.92, 1.62], "species'_gain_of_bader_electrons_with_the_hole": 1.05, "moment_without_and_with_the_hole_muB": [1.56, 2.21], "correction_for_the_hole's_images_already_included_eV": 0.0}}, {"line": "Cl 2p3/2", "atom": "Cl2", "which_is": "Cl in MoOCl4, bonded to Mo, and to 2 Mo of the surface", "atoms_like_it_with_itself": 1, "bond_lengths_ang": {"Mo": [2.76], "surface Mo": [2.5, 2.57]}, "height_over_the_clean_face's_outermost_heavy_atom_ang": 1.0, "binding_energy_eV": {"r²SCAN": 198.75, "RPBE": 198.81, "PBEsol": 198.89}, "shifts": [{"from": "free MoOCl4's Cl bonded to Mo", "eV": {"r²SCAN": -1.95, "RPBE": -1.98, "PBEsol": -1.77}, "initial-state_part_in_r²SCAN_eV": 0.35, "final-state_part_in_r²SCAN_eV": -2.3}], "in_r²SCAN": {"bader_charge_without_and_with_the_hole_e": [-0.56, -0.04], "species'_gain_of_bader_electrons_with_the_hole": 0.59, "correction_for_the_hole's_images_already_included_eV": 0.0}}, {"line": "O 1s", "atom": "O3", "which_is": "O in MoOCl4, bonded to Mo, and to 3 Mo of the surface", "atoms_like_it_with_itself": 1, "bond_lengths_ang": {"Mo": [2.06], "surface Mo": [2.05, 2.18, 2.22]}, "height_over_the_clean_face's_outermost_heavy_atom_ang": 0.2, "binding_energy_eV": {"r²SCAN": 530.66, "RPBE": 530.73, "PBEsol": 531.0}, "shifts": [{"from": "free MoOCl4's O bonded to Mo", "eV": {"r²SCAN": -3.36, "RPBE": -3.29, "PBEsol": -2.96}, "initial-state_part_in_r²SCAN_eV": -1.03, "final-state_part_in_r²SCAN_eV": -2.33}], "in_r²SCAN": {"bader_charge_without_and_with_the_hole_e": [-1.15, -0.79], "species'_gain_of_bader_electrons_with_the_hole": 0.74, "correction_for_the_hole's_images_already_included_eV": 0.0}}, {"line": "Cl 2p3/2", "atom": "Cl4", "which_is": "Cl in MoOCl4, bonded to Mo", "atoms_like_it_with_itself": 3, "bond_lengths_ang": {"Mo": [2.26]}, "height_over_the_clean_face's_outermost_heavy_atom_ang": 3.2, "binding_energy_eV": {"r²SCAN": 197.52, "RPBE": 197.73, "PBEsol": 197.81}, "shifts": [{"from": "free MoOCl4's Cl bonded to Mo", "eV": {"r²SCAN": -3.18, "RPBE": -3.06, "PBEsol": -2.85}, "initial-state_part_in_r²SCAN_eV": -1.06, "final-state_part_in_r²SCAN_eV": -2.12}], "in_r²SCAN": {"bader_charge_without_and_with_the_hole_e": [-0.45, 0.06], "species'_gain_of_bader_electrons_with_the_hole": 0.83, "range_of_the_like_atoms'_initial-state_shifts_from_this_one_eV": [-0.09, 0.04], "correction_for_the_hole's_images_already_included_eV": -0.04}}, {"line": "Mo 3d5/2", "atom": "Mo5", "which_is": "surface Mo bonded to O and 10 Mo, and to O of the species", "atoms_like_it_with_itself": 2, "bond_lengths_ang": {"O": [2.11], "Mo": "2.65 to 3.15", "species O": [2.05]}, "height_over_the_clean_face's_outermost_heavy_atom_ang": -1.2, "binding_energy_eV": {"r²SCAN": 228.18, "RPBE": 228.14, "PBEsol": 228.13}, "shifts": [{"from": "the substrate's own line", "eV": {"r²SCAN": 0.28, "RPBE": 0.25, "PBEsol": 0.24}, "initial-state_part_in_r²SCAN_eV": 0.39, "final-state_part_in_r²SCAN_eV": -0.11}], "in_r²SCAN": {"bader_charge_without_and_with_the_hole_e": [0.61, 0.16], "moment_without_and_with_the_hole_muB": [-0.01, -0.11], "correction_for_the_hole's_images_already_included_eV": 0.0}}, {"line": "O 1s", "atom": "O6", "which_is": "surface O bonded to 3 Mo, and to Mo of the species", "atoms_like_it_with_itself": 1, "bond_lengths_ang": {"Mo": [2.07, 2.08, 2.11], "species Mo": [2.31]}, "height_over_the_clean_face's_outermost_heavy_atom_ang": 0.1, "binding_energy_eV": {"r²SCAN": 530.42, "RPBE": 530.49, "PBEsol": 530.75}, "in_r²SCAN": {"bader_charge_without_and_with_the_hole_e": [-1.14, -0.78], "correction_for_the_hole's_images_already_included_eV": 0.0}}, {"line": "Mo 3d5/2", "atom": "Mo7", "which_is": "surface Mo bonded to O and 10 Mo, and to Cl of the species", "atoms_like_it_with_itself": 1, "bond_lengths_ang": {"O": [2.06], "Mo": "2.65 to 3.20", "species Cl": [2.5]}, "height_over_the_clean_face's_outermost_heavy_atom_ang": -1.1, "binding_energy_eV": {"r²SCAN": 228.21, "RPBE": 228.16, "PBEsol": 228.15}, "shifts": [{"from": "the substrate's own line", "eV": {"r²SCAN": 0.31, "RPBE": 0.26, "PBEsol": 0.25}, "initial-state_part_in_r²SCAN_eV": 0.43, "final-state_part_in_r²SCAN_eV": -0.12}], "in_r²SCAN": {"bader_charge_without_and_with_the_hole_e": [0.53, 0.09], "correction_for_the_hole's_images_already_included_eV": 0.0}}, {"line": "Mo 3d5/2", "atom": "Mo8", "which_is": "surface Mo bonded to 2 O and 10 Mo, and to O of the species", "atoms_like_it_with_itself": 1, "bond_lengths_ang": {"O": [2.03, 2.06], "Mo": "2.66 to 3.18", "species O": [2.22]}, "height_over_the_clean_face's_outermost_heavy_atom_ang": -1.1, "binding_energy_eV": {"r²SCAN": 228.45, "RPBE": 228.38, "PBEsol": 228.38}, "shifts": [{"from": "the substrate's own line", "eV": {"r²SCAN": 0.55, "RPBE": 0.49, "PBEsol": 0.49}, "initial-state_part_in_r²SCAN_eV": 0.69, "final-state_part_in_r²SCAN_eV": -0.14}], "in_r²SCAN": {"bader_charge_without_and_with_the_hole_e": [0.85, 0.39], "correction_for_the_hole's_images_already_included_eV": 0.0}}], "agreement_of_the_functionals": {"shifts_whose_sign_they_agree_on": 8, "shifts_whose_sign_they_disagree_on": 0, "their_mean_span": "0.23 eV, or 11% of the shifts' mean size"}, "clean_face's_top_atoms'_binding_energies_in_r²SCAN_eV": ["O bonded to 3 Mo, 0.0 Å deep: 530.12", "Mo bonded to 2 O and 10 Mo, 1.1 Å deep: 228.29", "Mo bonded to O and 10 Mo, 1.2 Å deep: 228.05", "Mo bonded to 14 Mo, 3.4 Å deep: 228.01"], "structure": {"about": "In Å, with z along the outward normal. The atoms with lines are numbered, and the rest of the species and the slab's nearest atoms follow.", "cell_ang": [[10.891, 0.0, 0.0], [-3.63, 10.268, 0.0], [0.0, 0.0, 22.0]], "atoms": ["Mo1 0.00 0.00 0.00", "Cl2 -0.35 -2.60 -0.86", "O3 -1.14 0.41 -1.67", "Cl4 -1.74 -0.48 1.36", "Mo5 0.00 -0.53 -3.08", "O6 1.41 0.36 -1.79", "Mo7 0.91 -3.04 -2.98", "Mo8 -2.66 -0.53 -2.98", "Cl 0.28 2.07 0.86", "Cl 1.82 -0.95 0.96", "O -4.08 0.43 -1.89", "O 2.42 -2.18 -1.87", "O -3.21 -2.18 -1.87", "Mo 2.82 -0.56 -3.00", "Mo 1.89 1.99 -3.00", "Mo -1.01 2.12 -3.02", "Mo -1.75 -3.10 -2.96", "Mo 0.96 0.75 -5.19", "Mo -0.86 -1.83 -5.25", "Mo 1.89 -1.82 -5.21", "Mo -3.60 2.04 -3.02", "Mo -1.76 0.75 -5.25", "Mo -3.57 -1.83 -5.23", "Mo 1.79 -5.64 -3.06", "Mo 0.05 -4.37 -5.24", "O 0.51 2.97 -1.90", "Mo -5.47 -0.44 -3.08", "Mo 3.74 -3.13 -3.02", "O 3.19 -4.76 -1.91", "O -2.29 -4.79 -1.89", "Mo -4.56 -3.01 -3.09", "Mo -4.48 0.75 -5.22", "Mo -0.84 -5.68 -3.01", "Mo 2.78 -4.38 -5.21"]}, "run_times": ["the ground state of a slab in VASP, in PBEsol and then RPBE and then r²SCAN (78 atoms): 6,458 s on 16 vCPUs (Intel Xeon).", "a core hole of a slab in VASP, in PBEsol and then RPBE and then r²SCAN, 8 runs (78 atoms): 5,670 to 11,159 s each on 16 vCPUs (AMD EPYC, Intel Xeon)."]}